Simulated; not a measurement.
{"material": "amorphous Hf₀.₉Si₀.₁O₂ on 4H-SiC", "family": "amorphous insulators on GaN and silicon carbide", "design": {"channel": "4H-SiC", "host": "Hf", "guest": "Si", "share": 0.1, "nitrogen": 0}, "what": "one cell of amorphous Hf₀.₉Si₀.₁O₂", "formula": "Hf30O66Si3", "method": "Quenched from the melt with the learned potential PET-MAD, which also gave the vibrations, and relaxed with its cell in r²SCAN (our DFT code). The gap with vibrations is from one snapshot, so its difference from the gap at rest is noisy. A gap is at Γ. It passes over one filled level for every 20 anions, and up to as many empty ones that are spread over fewer than ten atoms. The optical permittivity is from r²SCAN in VASP.", "check_against_measurements": {"summary": "Barriers for holes were compared with 18 photoemission values from three groups, mostly of simple oxides on GaN. A change of insulator within one group's values was 0.63 eV off, against 1.03 eV for predicting no change, but among the metal oxides alone it was hardly better than predicting no change. Barriers for electrons failed the same check (1.6 eV off, no better than no change), and oxynitrides, the interface's own dipole and the other properties are unchecked.", "properties": {"barrier for holes": {"bar": "missed, with an error in a change of 0.63 eV, where 0.5 was allowed and predicting no change gives 1.03", "least_change_taken_as_resolved": "0.65 eV"}}, "failed": {"barrier for electrons": "an error in a change of 1.63 eV, against a bar of 0.50 and 1.60 for predicting no change"}}, "known_limit": "Against 12 measured cases on GaN and SiC, ten of this method's conduction edges were within about 0.8 eV, as often high as low. MgO's was about 3 eV too low, and that of an oxide of Al and Ti 1.5 eV too high. So a change in the barrier for electrons between insulators was no better than predicting none.", "caveats": ["By our own rule, a cell is partly crystallised if its cations' strongest Bragg peak is over half a perfect crystal's. Glassy ones have 0.15 to 0.4 of it, and some lie between.", "The hybrid's gaps of these glasses can miss those of real films by about 2 eV either way. Silica's is 9.9 eV against a measured 8.9 (Afanas'ev and Stesmans, 2000), and MgO's barriers on GaN are 2.3 eV for holes and 0.1 for electrons, against a measured 1.2 and 2.8 (Supardan and colleagues, 2019)."], "quench_ps": 13.8, "partly_crystallised": false, "density_g_cm3": 8.348, "optical_permittivity_zz": 3.948, "gap_ev": {"r2scan": 4.609, "hse06": 5.704, "dielectric_dependent_pbe0": 6.496, "dielectric_dependent_pbe0_with_vibrations": 6.187}, "cations": {"Hf": {"anions_around": 6.267, "median_bond_angstrom": 2.102}, "Si": {"anions_around": 4.0, "median_bond_angstrom": 1.627}}, "largest_force_left_ev_angstrom": 0.03, "structure_from_learned_potential": {"lattice_angstrom": [[10.911, 0.0, 0.0], [0.0, 10.911, 0.0], [0.0, 0.0, 10.911]], "sites_fractional": [["O", 0.0044, 0.3709, 0.5989], ["Hf", 0.0369, 0.9282, 0.9665], ["O", 0.7978, 0.6134, 0.0636], ["O", 0.0497, 0.4332, 0.3706], ["Hf", 0.7557, 0.6799, 0.531], ["Si", 0.9271, 0.6488, 0.1295], ["O", 0.0655, 0.0856, 0.8486], ["Hf", 0.2224, 0.6878, 0.8307], ["O", 0.892, 0.8128, 0.4932], ["O", 0.9061, 0.7052, 0.2634], ["Hf", 0.0664, 0.2602, 0.4651], ["O", 0.1131, 0.7185, 0.5116], ["O", 0.2091, 0.548, 0.9572], ["O", 0.1362, 0.0395, 0.0817], ["O", 0.9831, 0.3692, 0.8333], ["Hf", 0.757, 0.1716, 0.5655], ["Hf", 0.1961, 0.0759, 0.7157], ["Hf", 0.0172, 0.8154, 0.3561], ["O", 0.8404, 0.2047, 0.7296], ["Hf", 0.2882, 0.1614, 0.0134], ["O", 0.1174, 0.2795, 0.0214], ["O", 0.3335, 0.067, 0.8636], ["O", 0.3353, 0.3419, 0.9464], ["Hf", 0.0853, 0.3757, 0.1931], ["O", 0.1563, 0.1344, 0.5527], ["O", 0.1805, 0.9344, 0.3901], ["O", 0.4607, 0.2278, 0.7229], ["O", 0.681, 0.3741, 0.821], ["O", 0.6226, 0.8065, 0.4508], ["O", 0.7203, 0.3554, 0.5745], ["O", 0.9966, 0.2141, 0.2594], ["O", 0.4847, 0.2677, 0.309], ["Hf", 0.7333, 0.4629, 0.9743], ["O", 0.9668, 0.7578, 0.03], ["O", 0.6357, 0.6576, 0.8914], ["O", 0.7179, 0.8603, 0.9724], ["O", 0.0557, 0.6647, 0.7601], ["O", 0.4888, 0.4963, 0.3057], ["O", 0.9146, 0.1538, 0.4808], ["Si", 0.2731, 0.6735, 0.3019], ["Hf", 0.5431, 0.79, 0.0052], ["Hf", 0.9243, 0.2056, 0.8981], ["Hf", 0.4888, 0.0252, 0.7508], ["O", 0.5946, 0.7231, 0.1653], ["O", 0.6105, 0.0305, 0.5945], ["O", 0.1488, 0.7312, 0.2545], ["Hf", 0.5032, 0.1109, 0.2171], ["O", 0.0057, 0.522, 0.1275], ["Hf", 0.3531, 0.3685, 0.6601], ["Hf", 0.1033, 0.524, 0.5343], ["O", 0.3351, 0.7243, 0.6809], ["O", 0.2058, 0.24, 0.3212], ["O", 0.2099, 0.4994, 0.7068], ["O", 0.4625, 0.3861, 0.5124], ["O", 0.6062, 0.618, 0.6164], ["O", 0.8767, 0.0539, 0.0], ["O", 0.6869, 0.5689, 0.3904], ["Hf", 0.9797, 0.793, 0.6608], ["Hf", 0.5241, 0.2988, 0.8836], ["O", 0.7931, 0.7525, 0.701], ["O", 0.4788, 0.195, 0.0422], ["O", 0.2204, 0.2624, 0.7521], ["Hf", 0.6156, 0.3927, 0.4108], ["O", 0.529, 0.9596, 0.0752], ["O", 0.723, 0.2456, 0.3768], ["O", 0.9325, 0.8746, 0.8229], ["O", 0.2675, 0.4206, 0.18], ["Hf", 0.8503, 0.4207, 0.6992], ["Si", 0.6165, 0.9565, 0.4572], ["O", 0.5112, 0.0006, 0.3658], ["O", 0.3656, 0.6499, 0.187], ["O", 0.5489, 0.4451, 0.0198], ["O", 0.3239, 0.087, 0.1851], ["O", 0.5153, 0.8565, 0.8118], ["Hf", 0.506, 0.6554, 0.7554], ["O", 0.7498, 0.0118, 0.424], ["Hf", 0.8396, 0.1167, 0.2977], ["O", 0.8377, 0.5462, 0.8375], ["Hf", 0.5375, 0.6738, 0.3212], ["O", 0.8186, 0.307, 0.0174], ["O", 0.9028, 0.5704, 0.5769], ["O", 0.3674, 0.7563, 0.3927], ["O", 0.3517, 0.9841, 0.6286], ["O", 0.2532, 0.5554, 0.3922], ["Hf", 0.3737, 0.5142, 0.0496], ["Hf", 0.3377, 0.3816, 0.3569], ["Hf", 0.8195, 0.7274, 0.8857], ["Hf", 0.6906, 0.036, 0.0076], ["O", 0.1846, 0.8439, 0.906], ["Hf", 0.2664, 0.8451, 0.5395], ["O", 0.4496, 0.4768, 0.7759], ["O", 0.1262, 0.9083, 0.6524], ["O", 0.6178, 0.1175, 0.8609], ["O", 0.4025, 0.673, 0.9387], ["O", 0.9723, 0.9768, 0.2736], ["Hf", 0.1586, 0.3944, 0.8646], ["O", 0.6964, 0.1017, 0.1804], ["Hf", 0.1499, 0.0669, 0.2624], ["O", 0.2289, 0.3695, 0.515]]}, "structure_after_r2scan": {"lattice_angstrom": [[10.934, 0.191, 0.037], [0.191, 10.868, 0.011], [0.037, 0.011, 10.876]], "sites_fractional": [["O", 0.0063, 0.3679, 0.6023], ["Hf", 0.034, 0.9304, 0.9703], ["O", 0.8057, 0.6118, 0.0615], ["O", 0.0488, 0.4332, 0.3739], ["Hf", 0.7595, 0.683, 0.5297], ["Si", 0.93, 0.6514, 0.1305], ["O", 0.0583, 0.0907, 0.8525], ["Hf", 0.2189, 0.6857, 0.8281], ["O", 0.8907, 0.8185, 0.4947], ["O", 0.9062, 0.7097, 0.2646], ["Hf", 0.0668, 0.2571, 0.468], ["O", 0.1112, 0.7206, 0.5169], ["O", 0.2062, 0.5485, 0.9562], ["O", 0.1417, 0.0377, 0.078], ["O", 0.9781, 0.3575, 0.8357], ["Hf", 0.7587, 0.1689, 0.5559], ["Hf", 0.1947, 0.0747, 0.7238], ["Hf", 0.0153, 0.8203, 0.3561], ["O", 0.839, 0.196, 0.7182], ["Hf", 0.292, 0.1629, 0.0128], ["O", 0.1309, 0.2833, 0.0288], ["O", 0.3364, 0.0641, 0.8632], ["O", 0.3382, 0.3435, 0.9422], ["Hf", 0.0911, 0.3756, 0.1963], ["O", 0.159, 0.1347, 0.56], ["O", 0.1754, 0.9374, 0.3912], ["O", 0.4615, 0.225, 0.7251], ["O", 0.6888, 0.3659, 0.824], ["O", 0.6254, 0.8089, 0.4478], ["O", 0.7199, 0.3544, 0.5737], ["O", 0.0004, 0.2143, 0.2546], ["O", 0.4886, 0.2688, 0.3107], ["Hf", 0.7297, 0.4678, 0.9743], ["O", 0.9681, 0.76, 0.0312], ["O", 0.637, 0.6517, 0.892], ["O", 0.7155, 0.8524, 0.9727], ["O", 0.0447, 0.6717, 0.7704], ["O", 0.4868, 0.5002, 0.3151], ["O", 0.9179, 0.149, 0.4717], ["Si", 0.2736, 0.6732, 0.3017], ["Hf", 0.54, 0.7855, 0.0042], ["Hf", 0.9038, 0.2009, 0.8915], ["Hf", 0.4904, 0.0232, 0.7476], ["O", 0.5944, 0.7144, 0.1625], ["O", 0.6131, 0.0298, 0.5913], ["O", 0.1489, 0.7354, 0.2555], ["Hf", 0.5024, 0.1123, 0.2185], ["O", 0.0152, 0.5264, 0.1302], ["Hf", 0.3517, 0.3682, 0.6641], ["Hf", 0.1004, 0.5241, 0.5327], ["O", 0.3347, 0.7222, 0.6798], ["O", 0.2061, 0.2411, 0.3239], ["O", 0.2042, 0.5019, 0.7106], ["O", 0.4624, 0.3832, 0.5168], ["O", 0.615, 0.6177, 0.6189], ["O", 0.8709, 0.0539, 0.0066], ["O", 0.6885, 0.5702, 0.3909], ["Hf", 0.9783, 0.8028, 0.663], ["Hf", 0.5281, 0.297, 0.8832], ["O", 0.7947, 0.7562, 0.7006], ["O", 0.4819, 0.1928, 0.0403], ["O", 0.2194, 0.2617, 0.7572], ["Hf", 0.6164, 0.397, 0.4141], ["O", 0.5261, 0.955, 0.0781], ["O", 0.7302, 0.2544, 0.3688], ["O", 0.9269, 0.8836, 0.8256], ["O", 0.2726, 0.4204, 0.1829], ["Hf", 0.849, 0.4185, 0.6961], ["Si", 0.6186, 0.9593, 0.4532], ["O", 0.5076, 0.0022, 0.367], ["O", 0.3645, 0.6491, 0.1848], ["O", 0.5472, 0.4439, 0.0184], ["O", 0.3243, 0.0915, 0.185], ["O", 0.5159, 0.8533, 0.8104], ["Hf", 0.5072, 0.6538, 0.7551], ["O", 0.7478, 0.0173, 0.4137], ["Hf", 0.8415, 0.1213, 0.2855], ["O", 0.8363, 0.5432, 0.8326], ["Hf", 0.5387, 0.6746, 0.3215], ["O", 0.8186, 0.312, 0.0242], ["O", 0.9043, 0.5684, 0.5745], ["O", 0.3653, 0.7545, 0.3929], ["O", 0.3527, 0.9807, 0.6298], ["O", 0.2502, 0.556, 0.3928], ["Hf", 0.3699, 0.5132, 0.0467], ["Hf", 0.339, 0.3803, 0.3613], ["Hf", 0.8258, 0.7256, 0.8832], ["Hf", 0.6854, 0.0273, 0.0095], ["O", 0.181, 0.8467, 0.8995], ["Hf", 0.2643, 0.8467, 0.5405], ["O", 0.4522, 0.4763, 0.7732], ["O", 0.125, 0.9124, 0.6544], ["O", 0.6223, 0.1117, 0.8595], ["O", 0.3997, 0.673, 0.9364], ["O", 0.9731, 0.9773, 0.2632], ["Hf", 0.151, 0.3926, 0.8683], ["O", 0.6915, 0.0998, 0.1797], ["Hf", 0.1502, 0.0684, 0.2581], ["O", 0.2297, 0.3681, 0.5185]]}, "run_times": ["r²SCAN and HSE06 on the channel's crystal in our DFT code (8 atoms): 8 s on 16 vCPUs (Intel Xeon).", "melt, quench and vibrations of the glass with PET-MAD, 6 runs (99 atoms): 1,576 to 2,757 s each on 4 vCPUs (AMD EPYC).", "r²SCAN relaxation of the glass in our DFT code, 6 runs (99 atoms): 158 to 299 s each on 16 vCPUs (AMD EPYC, Intel Xeon).", "levels of the glass in our DFT code, once with HSE06 and twice with dielectric-dependent PBE0, 6 runs (99 atoms): 419 to 753 s each on 16 vCPUs (AMD EPYC, Intel Xeon).", "melt and quench of the insulator on the channel with PET-MAD, 10 runs (273 atoms): 605 to 1,688 s each on 16 vCPUs (AMD EPYC, Intel Xeon).", "r²SCAN relaxation of the stack in our DFT code, 10 runs (369 atoms): 255 to 599 s each on 16 vCPUs (Intel Xeon)."]}